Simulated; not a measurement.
{"formula": "Pb2AlSnS5", "space_group": "Cmc2_1", "property": "Mössbauer parameters", "of": {"nucleus": "119Sn"}, "method": {"name": "r²SCAN", "program": "dft", "known_error": "In our tests its isomer shifts missed 27 measured ones by 0.12 mm/s on average, and its splittings were typically a quarter off, and too large for tin(II)."}, "notes": ["The parameters are for atoms at rest. Velocities are for the γ ray of 23.87 keV. The splitting has the sign of eQVzz, for the excited level's tabulated quadrupole moment Q of −132 mb (Stone, IAEA, INDC(NDS)-0833, 2021).", "The isomer shift is against CaSnO₃ or SnO₂, from the density at the nucleus by a straight line that is fitted to the measured shifts of 27 sites. How well it ranks similar crystals hasn't been tested.", "Spin–orbit coupling is left out, which can move the gradients at and beside Pb and Sn. In our tests it moved some heavy elements' by next to nothing, and Bi's in Bi₂Se₃ by over half.", "Where the asymmetry is near 1, the signs and Vzz's axis say little."], "structure": {"cell": {"a": 3.818, "b": 17.488, "c": 12.746}, "sites": [["Pb", "4a", 0, 0.1194, 0], ["Pb", "4a", 0, 0.127, 0.3483], ["Al", "4a", 0, 0.4481, 0.2426], ["Sn", "4a", 0, 0.2051, 0.6418], ["S", "4a", 0, 0.0367, 0.6431], ["S", "4a", 0, 0.2891, 0.9965], ["S", "4a", 0, 0.3225, 0.291], ["S", "4a", 0, 0.3531, 0.6597], ["S", "4a", 0, 0.4891, 0.8935]], "relaxed_in": "r²SCAN", "starting_structure": "a calculated one from the Alexandria database"}, "values": {"sites": {"Sn": {"isomer_shift_mm_per_s": 2.63, "quadrupole_splitting_mm_per_s": 0.14, "Vzz_1e21_V_per_m2": -1.48, "asymmetry": 0.83, "Vzz_axis": "along a"}}}, "ground_state": {"method": "r²SCAN", "program": "dft", "energy_above_hull_meV_per_atom": 55, "magnetic_order": "none"}, "notes_on_the_results": {"notes": ["By Löwdin's projections, Sn's valence shell holds 1.55 s and 1.80 p electrons, of which the p orbital along the axis of Vzz holds 0.61 electrons, and the two across it 0.60 each on average. These counts move charge from anions to cations, so they compare only between sites with like neighbours, and to about 0.03 electron. In our tests an imbalance of under 0.2 electron followed the gradient poorly. In a few test crystals an s electron was worth about +3.6 mm/s of shift, and a p electron −0.4."]}, "run_times": {"this_property": ["r²SCAN single point with electric field gradients, 2 runs (18 atoms): 22 s (240 k-points) and 30 s (540 k-points) on 16 vCPUs (Intel Xeon).", "r²SCAN single point (18 atoms, 240 k-points): 14 s on 16 vCPUs (AMD EPYC).", "Together these used 18 vCPU-minutes."]}}